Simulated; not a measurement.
{"formula": "FeTa4Se4", "space_group": "Pbam", "property": "relaxed structure and formation energy", "method": {"name": "r²SCAN+rVV10", "program": "dft", "known_error": "On crystals of molecules or chains in our tests, it missed measured formation enthalpies by 0.07 eV per atom and volumes by 3% on average. Its competing phases and elements may have used any of our builds. Put on one zero, their energies agreed within 0.13 meV per atom in nine of ten, but about one magnetic run in fifty ended in another state."}, "notes": ["The values with spin–orbit coupling rest on a further run, with no atom moved and the spins started along c. All the others leave it out.", "The hull is built from a list of measured and predicted phases of these elements, in the same method. Most of those were relaxed by a learned potential and then loosely by DFT, which in a few left the potential's cell as it was.", "In our tests the cohesive energies of 22 transition metals missed by 0.4 eV per atom on average, and a compound carries its elements' errors in proportion.", "The states at the Fermi level are averaged over about 0.1 eV.", "A label such as Ta1 counts that element's sites, in the structure's order.", "The formation energy is relative to ferromagnetic bcc Fe, bcc Ta and trigonal Se.", "r²SCAN+rVV10 can give a metal moments that are too large, or that the real one lacks, and can choose the wrong order."], "caution": "Some of these results are doubtful; see the notes after them.", "structure": {"cell": {"a": 9.865, "b": 17.387, "c": 4.658}, "sites": [["Fe", "4e", 0, 0, 0.25], ["Ta", "4g", 0.0801, 0.1246, 0], ["Ta", "4g", 0.2205, 0.9551, 0], ["Ta", "4h", 0.0995, 0.8801, 0.5], ["Ta", "4h", 0.2124, 0.0563, 0.5], ["Se", "4g", 0.1572, 0.5909, 0], ["Se", "4g", 0.159, 0.807, 0], ["Se", "4h", 0.1271, 0.201, 0.5], ["Se", "4h", 0.1452, 0.4268, 0.5]], "relaxed_in": "r²SCAN+rVV10", "before_relaxation": {"source": "a guess, made by putting other elements into another crystal's structure, and relaxing or resizing it with learned potentials", "space_group": "Pba2", "cell": {"a": 10.34, "b": 18.268, "c": 4.712}, "sites": [["Fe", "2a", 0, 0, 0], ["Fe", "2a", 0, 0, 0.5001], ["Ta", "4c", 0.0678, 0.1189, 0.2279], ["Ta", "4c", 0.1008, 0.8888, 0.7281], ["Ta", "4c", 0.1967, 0.0572, 0.7283], ["Ta", "4c", 0.2104, 0.9618, 0.2284], ["Se", "4c", 0.1097, 0.1933, 0.7306], ["Se", "4c", 0.1586, 0.4377, 0.7313], ["Se", "4c", 0.1637, 0.8197, 0.2307], ["Se", "4c", 0.1805, 0.5926, 0.2309]]}}, "values": {"formation_energy_eV_per_atom": -0.675, "energy_above_hull_meV_per_atom": 2, "cohesive_energy_eV_per_atom": 6.13, "band_gap_eV": 0.0, "states_at_fermi_level_per_eV_per_atom": 0.34, "unenhanced_sommerfeld_coefficient_mJ_per_K2_per_mol_of_atoms": 0.8, "density_g_per_cm3": 9.11, "volume_Å3_per_atom": 22.19, "magnetic_order": "ferrimagnetic", "kind_of_order_is_decided_in_this_method": true, "net_moment_μB_per_formula_unit": 0.75, "formation_energy_with_spin_orbit_eV_per_atom": -0.677, "band_gap_with_spin_orbit_eV": 0.0, "states_at_fermi_level_with_spin_orbit_per_eV_per_atom": 0.36, "dimensions_of_bonding": 1, "is_polar": false, "nearest_neighbours_Å": {"Fe–Fe": 2.33, "Fe–Ta": 2.58, "Ta–Se": 2.64}, "neighbours": {"Fe": "2 Fe at 2.33 Å (180° apart) and 8 Ta (4 at 2.58 and 4 at 2.59 Å)", "Ta1, Ta2, Ta3 and Ta4": "2 Fe at 2.58 to 2.59 Å, 4 Se at 2.64 to 2.73 Å and 6 Ta at 2.92 to 3.27 Å", "Se1, Se2, Se3 and Se4": "4 Ta at 2.64 to 2.73 Å"}, "lowest_mixture_of_other_formulas": [{"formula": "Ta3Se4", "space_group": "P6_3/m", "share_of_atoms": 0.71, "formation_energy_eV_per_atom": -0.842, "structure_is_by_analogy": true}, {"formula": "Ta6Fe7", "space_group": "R-3m", "share_of_atoms": 0.188, "formation_energy_eV_per_atom": -0.101, "structure_is_from": "the Materials Project"}, {"formula": "Fe2Ta11Se8", "space_group": "Pnnm", "share_of_atoms": 0.101, "formation_energy_eV_per_atom": -0.6, "structure_is_from": "the Materials Project"}], "energy_above_that_mixture_meV_per_atom": 2}, "notes_on_the_results": {"notes": ["DFT reaches this structure both by itself and after a learned potential has taken the relaxation's first steps. No distortion of lower symmetry was looked for, except any that an order of spins or orbitals brings, so the crystal may be unstable against one.", "The crystal's relaxation began in space group Pba2 with 36 atoms in the primitive cell, and ended within 0.03 Å of the higher symmetry of space group Pbam.", "Through its 4 Se, each Ta shares edges with 4 Ta, and corners with 4 Ta (Ta–Se–Ta 76 to 118°). That count leaves out Fe.", "The strongest bonds, judged by their lengths, form chains, and the shortest contact between those is Se–Se at 3.64 Å.", "No other structure of this formula was found to lie lower.", "In its magnetic order, a distortion shifts atoms by up to 0.05 Å, which is averaged out in the structure that is given."]}, "run_times": {"relaxation_and_ground_state": ["The learned potential PET-OMat, first guess at the structure, which DFT may not use (36 atoms): 17 s on 4 vCPUs (AMD EPYC).", "r²SCAN+rVV10 single point, 25 runs: from 32 s (36 atoms, 56 k-points, light settings) to 18 min (72 atoms, 36 k-points, spin-polarised, light settings) on 16 vCPUs (Intel Xeon), summing to 2.4 h.", "r²SCAN+rVV10 relaxation, 11 runs: from 1.9 min (36 atoms, 165 k-points, 4 steps) to 29 min (72 atoms, 28 k-points, spin-polarised, 8 steps) on 16 vCPUs (Intel Xeon), summing to 1.9 h.", "r²SCAN+rVV10 single point, 3 runs (spin-polarised, light settings): from 5.3 min to 9.6 min (both of those: 36 atoms, 56 k-points) on 16 vCPUs (Intel Xeon), summing to 24 min.", "r²SCAN+rVV10 relaxation, with its SCF unconverged (36 atoms, 60 k-points, spin-polarised): 64 min on 16 vCPUs (Intel Xeon).", "r²SCAN+rVV10 relaxation (36 atoms, 60 k-points, spin-polarised, 7 steps): 1.8 h on 32 vCPUs (Intel Xeon).", "r²SCAN+rVV10 single point with band energies (72 atoms, 72 k-points, bands at 54 k-points, spin-polarised): 21 min on 16 vCPUs (Intel Xeon).", "r²SCAN+rVV10 single point with density of states (72 atoms, 18 k-points, 144-point k-mesh for the density of states, spin-polarised): 9.9 min on 16 vCPUs (Intel Xeon).", "r²SCAN+rVV10+SOC single point with density of states (72 atoms, 18 k-points, 144-point k-mesh for the density of states): 26 min on 16 vCPUs (Intel Xeon).", "Together these used 166 vCPU-hours."]}}